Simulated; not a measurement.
{"formula": "CoNi3Ge4", "space_group": "Pm", "property": "electric field gradients and quadrupole couplings", "method": {"name": "r²SCAN", "program": "our DFT code", "known_error": "In our tests on 74 crystals, 83 quadrupole couplings of various elements lay typically 10% from the measured ones, and within 25% four times in five, though small ones can be far off."}, "notes": ["The gradients are for atoms at rest. Vzz is the tensor's principal value of largest size. A coupling is the size of eQVzz/h, for the isotope's tabulated quadrupole moment Q (Stone, IAEA, INDC(NDS)-0833, 2021). A site's number counts its element's sites in the structure's order."], "caution": "Some of these results are doubtful; see the notes after them.", "values": {"sites": {"Co": {"Vzz_1e21_V_per_m2": -1.02, "asymmetry": 0.73, "Vzz_axis": "at 55° to its shortest bond (to Ge)", "isotope": "59Co", "quadrupole_coupling_size_MHz": 10.4, "highest_NQR_line_MHz": 2.09}, "Ni1": {"Vzz_1e21_V_per_m2": -1.76, "asymmetry": 0.71, "isotope": "61Ni", "quadrupole_coupling_size_MHz": 6.89, "highest_NQR_line_MHz": 3.73}, "Ni2": {"Vzz_1e21_V_per_m2": 1.31, "asymmetry": 0.6, "isotope": "61Ni", "quadrupole_coupling_size_MHz": 5.14, "highest_NQR_line_MHz": 2.72}, "Ni3": {"Vzz_1e21_V_per_m2": -1.75, "asymmetry": 0.87, "isotope": "61Ni", "quadrupole_coupling_size_MHz": 6.86, "highest_NQR_line_MHz": 3.84}, "Ge1": {"Vzz_1e21_V_per_m2": -8.57, "asymmetry": 0.48, "isotope": "73Ge", "quadrupole_coupling_size_MHz": 40.6, "highest_NQR_line_MHz": 6.64}, "Ge2": {"Vzz_1e21_V_per_m2": -5.77, "asymmetry": 0.16, "isotope": "73Ge", "quadrupole_coupling_size_MHz": 27.4, "highest_NQR_line_MHz": 4.55}, "Ge3": {"Vzz_1e21_V_per_m2": 8.0, "asymmetry": 0.82, "isotope": "73Ge", "quadrupole_coupling_size_MHz": 37.9, "highest_NQR_line_MHz": 5.96}, "Ge4": {"Vzz_1e21_V_per_m2": 5.66, "asymmetry": 0.83, "isotope": "73Ge", "quadrupole_coupling_size_MHz": 26.8, "highest_NQR_line_MHz": 4.21}}}, "structure": {"cell": {"a": 5.303, "b": 3.386, "c": 5.86, "beta": 90.09}, "sites": [["Co", "1a", 0, 0, 0], ["Ni", "1a", 0.4982, 0, 0.1134], ["Ni", "1b", 0.0081, 0.5, 0.6137], ["Ni", "1b", 0.5075, 0.5, 0.5006], ["Ge", "1a", 0.311, 0, 0.7266], ["Ge", "1a", 0.8167, 0, 0.385], ["Ge", "1b", 0.1902, 0.5, 0.2216], ["Ge", "1b", 0.7014, 0.5, 0.8927]], "relaxed_in": "r²SCAN", "starting_structure": "a guess, made by putting other elements into another crystal's structure, and relaxing or resizing it with learned potentials"}, "ground_state": {"method": "r²SCAN", "program": "our DFT code", "energy_above_hull_meV_per_atom": 0, "magnetic_order": "none"}, "notes_on_the_results": {"notes": ["At Co, a coarser mesh of k-points changes the gradient by 6%.", "By Löwdin's projections, Co's d orbitals hold 8.04 electrons, and dxy + dx²−y² − (dxz + dyz)/2 − dz² is +0.01, with z along the axis of Vzz. These counts move charge from anions to cations, so they compare only between sites with like neighbours, and to about 0.03 electron. A positive imbalance makes Vzz more positive, but uneven p orbitals, which aren't counted, often outweigh it.", "The gradient at Ni1, Ni2 and Ni3 is less sure than the known error says. In our repeats of gradients over 0.3 × 10²¹ V/m² that passed our other checks, our DFT code's and VASP's sizes differed by over a quarter at 17 of 48 sites of Ni and 12 of 44 of Ir, against 4% of all others.", "At Ni1, Ni2, Ni3, Ge1, Ge2, Ge3 and Ge4, a coarser mesh of k-points may change the gradient by up to a quarter, or by 0.04 × 10²¹ V/m² where it is small.", "Where the asymmetry is near 1, Vzz's sign and axis say little."]}, "run_times": {"this_property": ["Our DFT code, r²SCAN single point with electric field gradients, 2 runs (8 atoms): 56 s (1,728 k-points) and 1.8 min (3,584 k-points) on 16 vCPUs (AMD EPYC).", "Our DFT code, r²SCAN single point (8 atoms, 840 k-points): 38 s on 16 vCPUs (AMD EPYC).", "Together these used 54 vCPU-minutes."]}}